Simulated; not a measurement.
{"formula": "In2Te3", "space_group": "Imm2", "property": "the electronic and static permittivities, Born charges and optical vibrations at Γ", "method": {"name": "the dielectric response, starting from the crystal as relaxed in r²SCAN+D3", "program": "our DFT code", "run_in": "r²SCAN+D3", "as_run": ["Our DFT code calculated the response to a field and the vibrations at Γ by perturbation theory in r²SCAN+D3, for the relaxed crystal."], "by_quantity": ["birefringence: r²SCAN+D3, of the electrons alone, at long wavelengths; in size", "refractive index: r²SCAN+D3, of the electrons alone, at long wavelengths"], "in_general": "Perturbation theory gives the electronic permittivity and, except in most magnets, the Born charges. Where it can't take the ground state's functional, another stands in. Harmonic vibrations give the ions' part. Against measurements, r²SCAN's electronic permittivity was typically 5% off (HSE06's 2%), at worst 31% high or 66% low, and the top frequency 3%. Across 120 crystals, r²SCAN's static permittivity was typically 4% off below 20, and 21% above. Our DFT code gives the electrons' response and force constants. A repeat uses VASP. Our own scripts take slopes where runs give only forces or Berry phases, impose symmetry and sum rules, find the modes, and apply Gonze and Lee's formulas.", "caveats": ["In our tests r²SCAN's ε∞ was 7% above measurement in GaAs, but 29% in Cu₂O, whose band edge has d states.", "The real crystal is zinc blende with a third of its In sites empty, at random or in a large superstructure. This is a small ordered model of it, in Imm2."]}, "notes": ["Our DFT code calculated the response to a field and the vibrations at Γ by perturbation theory in r²SCAN+D3, for the relaxed crystal."], "caution": "Some of these results are doubtful; see the notes after them.", "values": {"electronic_permittivity": 9.09, "static_permittivity": 12.7, "refractive_index": 3.015, "birefringence": 0.007, "lowest_optical_vibration_at_Γ_in_cm⁻¹": 27, "highest_vibration_at_Γ_without_the_longitudinal_shift_in_cm⁻¹": 187, "highest_vibration_at_Γ_with_the_longitudinal_shift_in_cm⁻¹": 198}, "structure": {"cell": {"a": 4.382, "b": 13.199, "c": 6.26}, "sites": [["In", "4d", 0, 0.1599, 0], ["Te", "2a", 0, 0, 0.2769], ["Te", "4d", 0, 0.3495, 0.2096]], "relaxed_in": "r²SCAN+D3", "starting_structure": "a calculated one from the Materials Project"}, "notes_on_the_results": {"notes": ["Electronic permittivity ε∞, with the ions held: 9.07 along a, 9.09 along b and 9.11 along c, with a mean of 9.09. Well below the gap and above the vibrations, the mean gives a refractive index of 3.015, and the birefringence is 0.007. In r²SCAN+D3, whose gaps are usually too narrow, the least direct gap is only 0.65 eV, so the index and the figures that follow from it may be too large. In our tests r²SCAN's ε∞ was 7% above measurement in GaAs, but 29% in Cu₂O, whose band edge has d states.", "Born charges in e, as means over directions: In +2.78, Te1 −1.66 (principal values −2.59, −1.73 and −0.65), Te2 −1.95 (principal values −2.55, −2.51 and −0.80). For a shift and a field along c they are +2.65, −1.73 and −1.78.", "Static permittivity, with the ions free and the cell held: 15.0 along a, 11.4 along b and 11.5 along c, with a mean of 12.7. Of the 3.57 that the ions add to the mean, 1.14 comes from the vibration at 139 cm⁻¹ (kinetic energy 51% In and 49% Te), 0.85 from that at 27 cm⁻¹ (88% Te and 12% In) and 0.58 from that at 162 cm⁻¹ (52% Te and 48% In). The polar vibrations' mean frequency, weighted by what each adds and taken over inverse squares, is 52 cm⁻¹.", "Optical vibrations at Γ, without the longitudinal shift, in cm⁻¹: 27*, 47, 64*, 73*, 100*, 131*, 139*, 141, 161*, 162*, 183*, 187*. Those marked * are infrared-active. The lowest one's kinetic energy is 88% Te and 12% In, and the highest one's 61% In and 39% Te. With the field that a long polar wave brings, the highest frequency in any direction is 198 cm⁻¹, and that vibration's kinetic energy is 56% In and 44% Te."], "on_the_method": {"caveats": ["In r²SCAN+D3, whose gaps are usually too narrow, the least direct gap is only 0.65 eV, so the index and the figures that follow from it may be too large."]}}, "run_times": {"this_calculation": ["Our DFT code, r²SCAN+D3 DFPT Γ-point phonons, permittivity and Born charges with their ground state (5 atoms, 192 k-points, 2,288-point k-mesh for the field's response in a reduced basis): 16 min on 16 vCPUs (Intel Xeon)."]}}